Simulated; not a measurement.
{"formula": "HfZr2Fe2Pd2As4", "space_group": "Pm", "property": "plasma frequency and Fermi velocity", "method": {"name": "r²SCAN", "program": "The DFT code and BoltzTraP2 26.3.1", "known_error": "In our tests on 28 metals, its plasma frequencies missed the measured ones by 13% in the median and were mostly too high, most of all in the magnets Fe and FeSn, at 1.7 and 2.6 times the measured."}, "notes": ["BoltzTraP2 interpolated the bands from 774 irreducible k-points. The sums over the Fermi surface are at 300 K, without spin–orbit coupling. The plasma frequency is Drude's, unscreened. All electrons are taken to have one mean free path λ, which isn't calculated. Correlations that make electrons heavier are left out.", "These are the figures of the magnetic order that is given, and can change much with that order.", "The remaining notes are on the crystal's structure and ground state.", "r²SCAN puts the magnetic metals Cr, Fe and Co too low in energy beside many of their compounds, so one that has been made can seem unstable, most of all where that element is among its competing phases.", "r²SCAN can give a metal moments that are too large, or that the real one lacks, and can choose the wrong order."], "caution": "Some of these results are doubtful; see the notes after them.", "values": {"plasma_frequency_eV": 1.27, "rms_fermi_velocity_1e5_m_per_s": 2.65, "resistivity_times_mean_free_path_1e-16_ohm_m2": 85.7, "lowest_plasma_frequency_eV": 0.85, "highest_plasma_frequency_eV": 1.53, "resistivity_times_mean_free_path_along_best_axis_1e-16_ohm_m2": 60.5, "resistivity_times_mean_free_path_along_worst_axis_1e-16_ohm_m2": 171, "spin_polarisation_of_current_percent": -26}, "structure": {"cell": {"a": 6.608, "b": 3.839, "c": 7.592, "beta": 88.56}, "sites": [["Hf", "1a", 0, 0, 0], ["Zr", "1b", 0.0873, 0.5, 0.6356], ["Zr", "1b", 0.5822, 0.5, 0.4963], ["Fe", "1a", 0.9293, 0, 0.3616], ["Fe", "1b", 0.1478, 0.5, 0.2767], ["Pd", "1a", 0.3841, 0, 0.7576], ["Pd", "1b", 0.6855, 0.5, 0.8805], ["As", "1a", 0.3046, 0, 0.4181], ["As", "1a", 0.7955, 0, 0.6749], ["As", "1b", 0.2919, 0.5, 0.9694], ["As", "1b", 0.7804, 0.5, 0.194]], "relaxed_in": "r²SCAN", "starting_structure": "a calculated one from the Open Quantum Materials Database"}, "ground_state": {"method": "r²SCAN", "program": "dft", "energy_above_hull_meV_per_atom": 53, "magnetic_order": "ferromagnetic"}, "notes_on_the_results": {"notes": ["The plasma frequency is 1.53 eV at 13° from [10−1], 1.33 along b and 0.85 at 20° from [101], with a root mean square of 1.27.", "The resistivity times λ is 60.5 × 10⁻¹⁶ Ω m² at 12° from [10−1], 79.3 along b and 171 at 20° from [101], with a harmonic mean of 85.7.", "The mean plasma frequency is 0.77 eV for the majority spin and 1.01 eV for the minority spin, which add in squares. In these sums the two spins have 0.04 and 0.11 states per eV and atom, with root-mean-square velocities of 3.07 and 2.47 × 10⁵ m/s. With one relaxation time, the current's spin polarisation is 26%, in favour of the minority spin.", "In this method it has few carriers, whose number rests on a slight overlap of the bands, so these figures are only rough."]}, "run_times": {"this_property": ["r²SCAN single point with band energies, 6 runs (11 atoms, 480 k-points, spin-polarised): from 56 s (bands at 109 k-points) to 1.8 min (bands at 320 k-points) on 16 vCPUs (AMD EPYC), summing to 8.2 min.", "BoltzTraP2, band interpolation and Boltzmann transport, 3 runs (11 atoms, 9 bands): from 3 s (109 irreducible k-points) to 6 s (774 irreducible k-points) on 4 vCPUs (AMD EPYC), summing to 12 s.", "Together these used 2.2 vCPU-hours."]}}